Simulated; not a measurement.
{"formula": "Fe2SiS4", "space_group": "Pnma", "property": "orbital make-up of the electronic states", "method": {"name": "r²SCAN, with Löwdin's projections of the states", "program": "our DFT code", "known_error": "In our tests on 61 crystals, our DFT code and VASP agreed within 0.05 eV on a centre and 1 point on a share nine times in ten, but another choice of orbitals often changes a share by 10 to 60% of itself, and typically moves a centre by 0.1 eV, or by 0.3 for an early metal's d and 0.7 for a metal's p."}, "notes": ["Our DFT code projects the states on free atoms' orbitals, made orthogonal by Löwdin's method, and our own script averages over energy, so counts and shares are approximate.", "A shell's centre is the mean energy of the middle 80% of its filled states, over all its element's atoms, and its marks are the means around their 10% and 90% points. Its count includes its share of the bonds, so a formally empty shell has one too.", "Energies are from the valence-band top, and states are counted down to −12 eV, or −17 for Si 3p and S 3p. A shell may have gaps between its marks, so its centre is a mean and needn't be a level. Weight in a distant band can pull a mark far out, and the centre too.", "The shares of the highest filled and the lowest empty state are means over any states that are degenerate with them. Those within 0.3 eV can differ, since a flatter band nearby can outweigh that state.", "The rest of the states lies in shells that aren't named, such as most elements' outer s, or in no orbital, as between the atoms. Most metals' empty p shells aren't projected on, so their neighbours' counts and shares take in part of that weight.", "The remaining notes are on the crystal's structure and ground state.", "r²SCAN's large moments can open a gap in a chalcogenide or pnictide of Fe, Co or Ni that is really a metal, as FeSe is, though a real gap may also be over twice as wide.", "r²SCAN can choose the wrong magnetic order, or give one to a crystal that really has none."], "caution": "The crystal's structure or ground state is in some doubt; see the notes after the results.", "values": {"filled_shells": {"Fe 3d": {"electrons_per_atom": 6.4, "centre_eV": -3.11, "lower_mark_eV": -5.1, "upper_mark_eV": -0.4}, "Si 3p": {"electrons_per_atom": 2.2, "centre_eV": null, "lower_mark_eV": null, "upper_mark_eV": -3.5}, "S 3p": {"electrons_per_atom": 4.8, "centre_eV": -3.97, "lower_mark_eV": -6.7, "upper_mark_eV": -1.5}}, "shares_within_0.3_eV_of_the_valence_band_top_percent": {"Fe 3d": 87, "S 3p": 8, "Si 3p": 1, "the rest": 4}, "shares_within_0.3_eV_of_the_conduction_band_bottom_percent": {"Fe 3d": 87, "S 3p": 4, "the rest": 8}, "shares_of_the_highest_filled_state_percent": {"Fe 3d": 84, "S 3p": 11, "Si 3p": 1, "the rest": 3}, "shares_of_the_lowest_empty_state_percent": {"Fe 3d": 86, "S 3p": 3, "the rest": 10}}, "structure": {"cell": {"a": 12.31, "b": 7.134, "c": 5.802}, "sites": [["Fe", "4a", 0, 0, 0], ["Fe", "4c", 0.2283, 0.25, 0.4886], ["Si", "4c", 0.4122, 0.25, 0.9092], ["S", "4c", 0.0717, 0.25, 0.7396], ["S", "4c", 0.4083, 0.25, 0.2741], ["S", "8d", 0.1661, 0.5144, 0.2518]], "relaxed_in": "r²SCAN", "starting_structure": "a measured one from the Crystallography Open Database"}, "ground_state": {"method": "r²SCAN", "program": "our DFT code", "energy_above_hull_meV_per_atom": 37, "magnetic_order": "antiferromagnetic"}, "notes_on_the_results": {"notes": ["Part of Si 3p lies far down, among the s bands, which pull its lower mark down to −14.0 eV, and can pull its centre too, which comes out at −8.24 eV, so neither is given as a value.", "The remaining notes are on the crystal's structure and ground state.", "Learned potentials relaxed some other structures of this formula and put them higher, and DFT didn't calculate them, so one may still be lower."]}, "run_times": {"this_property": ["Our DFT code, r²SCAN single point with density of states (28 atoms, 60 k-points, 400-point k-mesh for the density of states, spin-polarised): 2.9 min on 16 vCPUs (AMD EPYC)."]}}